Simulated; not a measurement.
{"formula": "Rb2PtI4Cl2", "space_group": "C2/m", "property": "band gap", "method": {"name": "HSE06, without phonons or spin–orbit coupling, but for the values that name the coupling", "program": "dft", "known_error": "We have no test on such crystals, and in our tests on nine compounds of Pd, Pt or Ir without moments, none an oxide, fluoride or chloride, HSE06 missed the measured gap by 0.3 eV on average, either way."}, "notes": ["The change that spin–orbit coupling makes to the gap is from HSE06 made self-consistent with it.", "Coordinates of k are in the reciprocal axes of the conventional cell."], "values": {"band_gap_eV": 1.27, "gap_type": "indirect", "valence_top_at": "Γ", "conduction_bottom_at": "zone-boundary point k = (0.5, 0.5, −0.5)", "least_direct_gap_eV": 1.55, "least_direct_gap_at": "zone-boundary point k = (1, 0, 0)", "band_gap_with_spin_orbit_eV": 1.25, "least_direct_gap_with_spin_orbit_eV": 1.55}, "structure": {"cell": {"a": 12.962, "b": 7.754, "c": 7.928, "beta": 128.07}, "sites": [["Rb", "4i", 0.2481, 0, 0.7875], ["Pt", "2a", 0, 0, 0], ["I", "8j", 0.0266, 0.2435, 0.2656], ["Cl", "4i", 0.2278, 0, 0.1881]], "relaxed_in": "r²SCAN+rVV10", "starting_structure": "a calculated one from the Alexandria database"}, "ground_state": {"method": "r²SCAN+rVV10", "program": "dft", "energy_above_hull_meV_per_atom": 17, "band_gap_eV": 0.68, "band_gap_with_spin_orbit_eV": 0.67, "magnetic_order": "none"}, "run_times": {"this_property": ["HSE06 single point with band energies (9 atoms, 60 k-points, bands at 3 k-points): 57 s on 16 vCPUs (AMD EPYC).", "HSE06 single point (9 atoms, 16 k-points): 8 s on 16 vCPUs (Intel Xeon).", "HSE06+SOC single point (9 atoms, 16 k-points): 70 s on 16 vCPUs (Intel Xeon).", "Together these used 36 vCPU-minutes."]}}